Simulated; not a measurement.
{"formula": "TlHg2Cl4", "space_group": "P1", "property": "relaxed structure and formation energy", "method": {"name": "r²SCAN+rVV10", "program": "our DFT code"}, "notes": ["The values with spin–orbit coupling rest on a further run, with no atom moved. All the others leave it out. In our tests on six compounds, our DFT code and VASP differed by 0.01 eV per atom on average in the coupling's effect on the formation energy.", "The hull is built from a list of measured and predicted phases of these elements, in the same method. Most of those were relaxed by a learned potential and then loosely by DFT, which in a few left the potential's cell as it was.", "Without spin–orbit coupling, which lowers free atoms of Tl, Pb, Bi and Po, the cohesive energy is too high.", "A label such as Tl1 counts that element's sites, in the structure's order.", "The formation energy is relative to hcp Tl, solid Hg and Cl₂ molecules.", "Our list of phases has no other structure of this formula, so none was compared.", "Without spin–orbit coupling, the gap in r²SCAN+rVV10 of a halide of Tl or Pb is typically about 10% too narrow."], "caution": "Some of these results are doubtful; see the notes after them.", "values": {"formation_energy_eV_per_atom": -0.877, "energy_above_hull_meV_per_atom": 64, "cohesive_energy_eV_per_atom": 2.18, "band_gap_eV": 2.4, "gap_is_direct": false, "least_direct_gap_eV": 2.56, "density_g_per_cm3": 6.11, "volume_Å3_per_atom": 29.0, "magnetic_order": "none", "formation_energy_with_spin_orbit_eV_per_atom": -0.846, "band_gap_with_spin_orbit_eV": 2.38, "least_direct_gap_with_spin_orbit_eV": 2.54, "dimensions_of_bonding": 3, "is_polar": true, "nearest_neighbours_Å": {"Hg–Cl": 2.4, "Tl–Cl": 3.07}, "neighbours": {"Tl1": "8 Cl at 3.18 to 3.48 Å and 1 Tl at 3.76 Å", "Tl2": "8 Cl at 3.07 to 3.61 Å, 1 Hg at 3.49 Å and 1 Tl at 3.76 Å", "Hg1": "4 Cl (1 at 2.46 and 3 at 2.85 to 3.19 Å), 1 Hg at 2.56 Å and 1 Tl at 3.49 Å [HgCl₄, with angles of 79 to 157°; 1 more Cl at 3.75 Å]", "Hg2": "3 Cl (1 at 2.45, 1 at 2.90 and 1 at 3.16 Å) and 1 Hg at 2.56 Å [HgCl₃, with angles of 83, 94 and 99°; 2 more Cl at 3.43 to 3.49 Å]", "Hg3": "5 Cl (3 at 2.43 to 2.55 and 2 at 2.88 to 3.03 Å) [1 more Cl at 3.45 Å]", "Hg4": "6 Cl (2 at 2.40 to 2.41 and 4 at 2.76 to 3.21 Å, the nearest two 170° apart)", "Cl1, Cl5 and Cl7": "2 Hg (1 at 2.40 to 2.45 and 1 at 2.85 to 3.03 Å) and 2 Tl at 3.24 to 3.61 Å", "Cl2": "2 Hg at 2.55 and 3.19 Å and 2 Tl at 3.17 and 3.19 Å", "Cl3 and Cl8": "3 Hg (1 at 2.43 to 2.47 and 2 at 2.91 to 3.16 Å) and 1 Tl at 3.18 Å", "Cl4": "2 Hg at 2.76 and 2.90 Å and 3 Tl (1 at 3.07, 1 at 3.32 and 1 at 3.48 Å)", "Cl6": "2 Hg at 2.46 and 3.21 Å and 3 Tl (1 at 3.18, 1 at 3.37 and 1 at 3.61 Å)"}, "lowest_mixture_of_other_formulas": [{"formula": "TlHgCl3", "space_group": "Pnma", "share_of_atoms": 0.714, "formation_energy_eV_per_atom": -1.022, "structure_is_from": "the Materials Project"}, {"formula": "HgCl", "space_group": "I4/mmm", "share_of_atoms": 0.286, "formation_energy_eV_per_atom": -0.738, "structure_is_from": "the Materials Project"}], "energy_above_that_mixture_meV_per_atom": 64}, "structure": {"cell": {"a": 6.452, "b": 7.895, "c": 8.737, "alpha": 106.82, "beta": 100, "gamma": 100.81}, "sites": [["Tl", "1a", 0, 0, 0], ["Tl", "1a", 0.2751, -0.0364, 0.6504], ["Hg", "1a", 0.0738, 0.3468, 0.6617], ["Hg", "1a", 0.4637, 0.5198, 0.69], ["Hg", "1a", 0.6045, 0.444, 0.2698], ["Hg", "1a", 0.6019, 0.9359, 0.2795], ["Cl", "1a", 0.3579, 0.126, 0.3485], ["Cl", "1a", 0.3767, 0.3086, 0.9732], ["Cl", "1a", 0.3768, 0.6458, 0.3785], ["Cl", "1a", 0.4662, 0.8533, 0.943], ["Cl", "1a", 0.8444, 0.6253, 0.6864], ["Cl", "1a", 0.7785, 0.1068, 0.6725], ["Cl", "1a", 0.8793, 0.7712, 0.2594], ["Cl", "1a", 0.8928, 0.2874, 0.2952]], "relaxed_in": "r²SCAN+rVV10", "before_relaxation": {"source": "a calculated one from the Alexandria database", "space_group": "P1", "cell": {"a": 6.677, "b": 8.365, "c": 9.25, "alpha": 109.24, "beta": 100.69, "gamma": 97.67}, "sites": [["Tl", "1a", 0, 0, 0], ["Tl", "1a", 0.3509, 0.0091, 0.678], ["Hg", "1a", 0.0631, 0.3511, 0.6706], ["Hg", "1a", 0.4361, 0.5295, 0.7117], ["Hg", "1a", 0.5843, 0.4375, 0.2716], ["Hg", "1a", 0.5845, 0.9224, 0.2709], ["Cl", "1a", 0.3397, 0.0976, 0.3407], ["Cl", "1a", 0.3409, 0.3061, 0.9903], ["Cl", "1a", 0.3899, 0.6438, 0.4077], ["Cl", "1a", 0.4384, 0.8618, 0.9341], ["Cl", "1a", 0.8142, 0.6056, 0.7316], ["Cl", "1a", 0.8164, 0.0931, 0.6611], ["Cl", "1a", 0.833, 0.7466, 0.2277], ["Cl", "1a", 0.8617, 0.2809, 0.3015]]}}, "notes_on_the_results": {"notes": ["DFT reaches this structure both by itself and after a learned potential has taken the relaxation's first steps. No distortion of lower symmetry was looked for, except any that an order of spins or orbitals brings, so the crystal may be unstable against one.", "The crystal's relaxation moved far from the starting structure.", "Through its 8 Cl, Tl1 shares faces with 1 Tl and 1 Hg, edges with 2 Tl and 4 Hg, and corners with 2 Tl and 6 Hg. Through its 8 Cl, Tl2 shares faces with 1 Tl and 1 Hg, edges with 2 Tl and 3 Hg, and corners with 2 Tl and 8 Hg. Through its 3 to 6 Cl, each Hg shares faces with 0 to 2 Tl, edges with 1 to 2 Tl and 0 to 3 Hg, and corners with 2 to 6 Tl and 2 to 4 Hg (Hg–Cl–Hg 85 to 151°).", "No moments survive from a start with parallel spins.", "The band gap is indirect, from a point near k = (0.35, −0.47, 0.12) to the zone-boundary point k = (0, 0, 0.5). The least direct gap lies at the zone-boundary point k = (0, 0, 0.5). Here k is in the reciprocal axes of the conventional cell."], "on_the_method": {"known_error": "On compounds with a large volume per atom in our tests, it missed measured formation enthalpies by 0.06 eV per atom and volumes by 1.7% on average. Its competing phases and elements may have used any of our builds. Put on one zero, their energies agreed within 0.13 meV per atom in nine of ten, but about one magnetic run in fifty ended in another state."}}, "run_times": {"relaxation_and_ground_state": ["The learned potential PET-MAD, first guess at the structure, which DFT may not use (14 atoms): 18 s on 4 vCPUs (AMD EPYC).", "Our DFT code, r²SCAN+rVV10 single point, 2 runs (14 atoms, 36 k-points, spin-polarised): 34 to 36 s each on 16 vCPUs (Intel Xeon).", "Our DFT code, r²SCAN+rVV10 single point (14 atoms, 18 k-points): 22 s on 4 vCPUs (Intel Xeon).", "Our DFT code, r²SCAN+rVV10 relaxation, 4 runs (14 atoms): from 15 s (18 k-points, 2 steps) to 45 s (36 k-points, 10 steps) on 16 vCPUs (Intel Xeon), summing to 1.8 min.", "Our DFT code, r²SCAN+rVV10 single point with band energies, 3 runs (14 atoms, 36 k-points): from 15 s (bands at 15 k-points) to 45 s (bands at 54 k-points) on 16 vCPUs (Intel Xeon), summing to 95 s.", "Our DFT code, r²SCAN+rVV10+SOC single point with band energies (14 atoms, 18 k-points, bands at 14 k-points): 35 s on 16 vCPUs (Intel Xeon).", "Together these used 85 vCPU-minutes."]}}